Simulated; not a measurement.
{"formula": "La4MgIn12", "space_group": "Im-3m", "property": "orbital make-up of the electronic states", "method": {"name": "r²SCAN, with Löwdin's projections of the states", "program": "our DFT code", "known_error": "In our tests on 61 crystals, our DFT code and VASP agreed within 0.05 eV on a centre and 1 point on a share nine times in ten, but another choice of orbitals often changes a share by 10 to 60% of itself, and typically moves a centre by 0.1 eV, or by 0.3 for an early metal's d and 0.7 for a metal's p."}, "notes": ["Our DFT code projects the states on free atoms' orbitals, made orthogonal by Löwdin's method, and our own script averages over energy, so counts and shares are approximate.", "A shell's centre is the mean energy of the middle 80% of its filled states, over all its element's atoms, and its marks are the means around their 10% and 90% points. Its count includes its share of the bonds, so a formally empty shell has one too.", "Energies are from the Fermi level, and states are counted down to −12 eV, or −17 for La 5d, In 5s and In 5p. A shell may have gaps between its marks, so its centre is a mean and needn't be a level. Weight in a distant band can pull a mark far out, and the centre too.", "Densities of states are of both spins, and are converged to about 5%, except beside narrow peaks and in dips. Those at the Fermi level are averaged over about 0.1 eV, so beside a steep edge they take in its tail.", "The rest of the states lies in shells that aren't named, such as most elements' outer s, or in no orbital, as between the atoms. Most metals' empty p shells aren't projected on, so their neighbours' counts and shares take in part of that weight.", "The d shell of La is wide enough to take in part of the neighbours' states, so its weight in the filled states and at the Fermi level can be too high.", "The f shell of La is empty in the free atom, so its count is mixed in from other states, and its weight in the filled states and at the Fermi level depends much on the projection.", "These states are calculated without spin–orbit coupling, which would split In 5p."], "structure": {"cell": {"a": 9.714}, "sites": [["La", "8c", 0.25, 0.25, 0.25], ["Mg", "2a", 0, 0, 0], ["In", "12d", 0.25, 0, 0.5], ["In", "12e", 0.3011, 0, 0]], "relaxed_in": "r²SCAN", "starting_structure": "a calculated one from the Alexandria database"}, "values": {"filled_shells": {"La 5d": {"electrons_per_atom": 2.3, "centre_eV": -2.1, "lower_mark_eV": -5.8, "upper_mark_eV": -0.5}, "La 4f": {"electrons_per_atom": 0.1, "centre_eV": -1.1, "lower_mark_eV": -3.7, "upper_mark_eV": -0.1}, "In 5s": {"electrons_per_atom": 1.2, "centre_eV": -5.35, "lower_mark_eV": -8.2, "upper_mark_eV": -2.0}, "In 5p": {"electrons_per_atom": 2.0, "centre_eV": -2.65, "lower_mark_eV": -6.7, "upper_mark_eV": -0.7}}, "states_at_the_fermi_level_per_eV_per_atom": 0.62, "mean_states_per_eV_per_atom_in_ranges_from_the_fermi_level": {"−1.5 to 0 eV": 0.56, "−0.3 to 0 eV": 0.41, "0 to 0.3 eV": 0.5, "0 to 1.5 eV": 0.6}, "shares_at_the_fermi_level_percent": {"In 5p": 47, "La 5d": 33, "In 5s": 11, "La 4f": 6, "the rest": 3}, "states_at_the_fermi_level_per_eV_per_atom_of_its_element": {"La 5d": 0.87, "La 4f": 0.15, "In 5s": 0.1, "In 5p": 0.41}}, "ground_state": {"method": "r²SCAN", "program": "our DFT code", "energy_above_hull_meV_per_atom": 11, "magnetic_order": "none"}, "notes_on_the_results": {"notes": ["Within 1.5 eV of the Fermi level the density of states, per eV and atom and averaged over about 0.1 eV, is highest (1.00) at the upper end of that range. Within 1.5 eV of the Fermi level it is lowest (0.35) at −0.20 eV."]}, "run_times": {"this_property": ["Our DFT code, r²SCAN single point with density of states (17 atoms, 5×5×5 k-mesh, 10×10×10 k-mesh for the density of states): 29 s on 16 vCPUs (AMD EPYC)."]}}